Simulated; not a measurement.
{"formula": "Mn3S4", "space_group": "Fd-3m", "property": "orbital make-up of the electronic states", "method": {"name": "r²SCAN, with Löwdin's projections of the states", "program": "our DFT code", "known_error": "In our tests on 61 crystals, our DFT code and VASP agreed within 0.05 eV on a centre and 1 point on a share nine times in ten, but another choice of orbitals often changes a share by 10 to 60% of itself, and typically moves a centre by 0.1 eV, or by 0.3 for an early metal's d and 0.7 for a metal's p."}, "notes": ["Our DFT code projects the states on free atoms' orbitals, made orthogonal by Löwdin's method, and our own script averages over energy, so counts and shares are approximate.", "A shell's centre is the mean energy of the middle 80% of its filled states, over all its element's atoms, and its marks are the means around their 10% and 90% points. Its count includes its share of the bonds, so a formally empty shell has one too.", "Energies are from the Fermi level, and states are counted down to −12 eV, or −17 for S 3p. A shell may have gaps between its marks, so its centre is a mean and needn't be a level. Weight in a distant band can pull a mark far out, and the centre too.", "Densities of states are of both spins, and are converged to about 5%, except beside narrow peaks and in dips. Those at the Fermi level are averaged over about 0.1 eV, so beside a steep edge they take in its tail.", "The rest of the states lies in shells that aren't named, such as most elements' outer s, or in no orbital, as between the atoms. Most metals' empty p shells aren't projected on, so their neighbours' counts and shares take in part of that weight.", "The remaining notes are on the crystal's structure and ground state.", "Without a U, r²SCAN can turn an insulating sulfide or selenide with moments into a metal, as r²SCAN did GaV₄S₈ in our tests, though most such metals had no gap in HSE06 either.", "r²SCAN can give a metal moments that are too large, or that the real one lacks, and can choose the wrong order.", "r²SCAN's large moments on Mn made several metals' volumes over 5% too large in our tests."], "caution": "The crystal's structure or ground state is in some doubt; see the notes after the results.", "structure": {"origin_choice": 2, "cell": {"a": 10.192}, "sites": [["Mn", "8a", 0.125, 0.125, 0.125], ["Mn", "16d", 0.5, 0.5, 0.5], ["S", "32e", 0.2591, 0.2591, 0.2591]], "relaxed_in": "r²SCAN", "starting_structure": "a calculated one from the Alexandria database"}, "values": {"filled_shells": {"Mn 3d": {"electrons_per_atom": 5.2, "centre_eV": -3.43, "lower_mark_eV": -5.0, "upper_mark_eV": -1.4}, "S 3p": {"electrons_per_atom": 4.9, "centre_eV": -3.59, "lower_mark_eV": -5.6, "upper_mark_eV": -1.3}}, "states_at_the_fermi_level_per_eV_per_atom": 0.49, "mean_states_per_eV_per_atom_in_ranges_from_the_fermi_level": {"−1.5 to 0 eV": 0.39, "−0.3 to 0 eV": 0.42, "0 to 0.3 eV": 0.52, "0 to 1.5 eV": 0.33}, "shares_at_the_fermi_level_percent": {"S 3p": 58, "Mn 3d": 38, "the rest": 5}, "states_at_the_fermi_level_per_eV_per_atom_of_its_element": {"Mn 3d": 0.44, "S 3p": 0.5}}, "ground_state": {"method": "r²SCAN", "program": "our DFT code", "energy_above_hull_meV_per_atom": 31, "magnetic_order": "ferrimagnetic", "kind_of_order_is_decided_in_this_method": false}, "notes_on_the_results": {"notes": ["Within 1.5 eV of the Fermi level the density of states, per eV and atom and averaged over about 0.1 eV, is highest (0.68) at the upper end of that range. Within 1.5 eV of the Fermi level it is lowest (0.039) at +0.80 eV.", "The remaining notes are on the crystal's structure and ground state.", "Another structure of this formula, one built by analogy with a form of V₃S₄, in space group P-1, lies 10 meV per atom below the crystal.", "The magnetic order is undecided, since the lowest states are too close to rank with confidence.", "The Mn ions lie on a symmetry axis and, by a rough count from the net moment, may have their d level partly filled, and no run started from a Jahn–Teller distortion that alternates from ion to ion. So r²SCAN could have missed a gap that needs such a distortion, or an order of the orbitals or charges.", "In its magnetic order, a distortion shifts atoms by up to 0.04 Å, which is averaged out in the structure that is given."]}, "run_times": {"this_property": ["Our DFT code, r²SCAN single point with density of states (14 atoms, 6×6×6 k-mesh, 11×11×11 k-mesh for the density of states, spin-polarised): 59 s on 16 vCPUs (Intel Xeon)."]}}